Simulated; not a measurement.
{"series": "AlN with n Y on cation sites, in a cell of 48 formula units, with the dopants confined to every second basal plane, stress-free", "what_changes": "the number n", "about": "These values are gathered from the members' own records, and the series may have further members that aren't given here. A pair of members is compared in the methods that have both. The methods disagree on it if two put it in opposite orders, each by more than any stated margin, and it's otherwise too close to tell if one is within that margin. Signs are counted likewise. A percentage is null where the mean size is within the margin. Agreement between methods doesn't show that they're right.", "quantities": [{"quantity": "the rock salt phase's energy over the wurtzite phase's, in meV per formula unit", "methods_and_checks": ["DFT, from structures that the learned potential PET-MAD proposed. Each semilocal functional has its own relaxations, and any other method is a single point on those of r²SCAN+rVV10. Rock salt's cations are always quasi-random. The nearest checks against measurements follow, for r²SCAN+rVV10. The dopant's share past which rock salt is lower than wurtzite, against where it first appears in films: 33% off on 4 values (mark 25%). This missed our marks. It's 49% against 35 to 40% in AlScN, 37% against 58% in ZnMgO, and 19% against 30% in AlCrN."], "members": [{"member": "n = 0 (Al48N48)", "r²SCAN+rVV10": 300.9, "r²SCAN": 342.2, "PBEsol": 208.7, "LDA": 194.0, "HSE06": 290.4, "RPA@r²SCAN": 313.4}, {"member": "n = 4 (Al44Y4N48)", "r²SCAN+rVV10": 342.9, "r²SCAN": 384.5, "PBEsol": 242.3, "LDA": 232.9, "HSE06": 334.1}, {"member": "n = 8 (Al40Y8N48)", "r²SCAN+rVV10": 326.5, "r²SCAN": 367.7, "PBEsol": 231.2, "LDA": 223.8, "HSE06": 322.1}, {"member": "n = 12 (Al36Y12N48)", "r²SCAN+rVV10": 242.2, "r²SCAN": 279.9, "PBEsol": 166.2, "LDA": 156.8, "HSE06": 245.2}], "agreement": {"margin": 2.0, "all methods": {"on_each_member's_sign": {"agree": 4, "disagree": 0}, "on_each_pair's_order": {"agree": 6, "disagree": 0}}, "r²SCAN against r²SCAN+rVV10": {"on_each_member's_sign": {"agree": 4, "disagree": 0}, "on_each_pair's_order": {"agree": 6, "disagree": 0}, "mean_difference": 40.5, "mean_absolute_difference_as_percent_of_the_mean_size": 13.3, "mean_absolute_difference_in_changes_between_members_as_percent_of_their_mean_size": 3.6}, "PBEsol against r²SCAN+rVV10": {"on_each_member's_sign": {"agree": 4, "disagree": 0}, "on_each_pair's_order": {"agree": 6, "disagree": 0}, "mean_difference": -91.0, "mean_absolute_difference_as_percent_of_the_mean_size": 30.0, "mean_absolute_difference_in_changes_between_members_as_percent_of_their_mean_size": 23.5}, "LDA against r²SCAN+rVV10": {"on_each_member's_sign": {"agree": 4, "disagree": 0}, "on_each_pair's_order": {"agree": 6, "disagree": 0}, "mean_difference": -101.0, "mean_absolute_difference_as_percent_of_the_mean_size": 33.4, "mean_absolute_difference_in_changes_between_members_as_percent_of_their_mean_size": 23.8}, "HSE06 against r²SCAN+rVV10": {"on_each_member's_sign": {"agree": 4, "disagree": 0}, "on_each_pair's_order": {"agree": 6, "disagree": 0}, "mean_difference": -5.17, "mean_absolute_difference_as_percent_of_the_mean_size": 2.2, "mean_absolute_difference_in_changes_between_members_as_percent_of_their_mean_size": 13.7}}}, {"quantity": "the wurtzite phase's gap, in eV", "methods_and_checks": ["DFT, from structures that the learned potential PET-MAD proposed. Each semilocal functional has its own relaxations, and any other method is a single point on those of r²SCAN+rVV10. The gap counts a defect's level. The nearest checks against measurements follow. The HSE06 gap, against AlScN, AlBN, AlYN and ZnMgO films: 12% off on 13 values (mark 10%); the changes are 39% off; 7 of 8 go the right way. This missed our marks."], "members": [{"member": "n = 0 (Al48N48)", "r²SCAN+rVV10": 4.89, "r²SCAN": 4.9, "PBEsol": 4.11, "LDA": 4.42, "HSE06": 5.63, "G₀W₀@r²SCAN": 6.42}, {"member": "n = 4 (Al44Y4N48)", "r²SCAN+rVV10": 4.17, "r²SCAN": 4.19, "PBEsol": 3.51, "LDA": 3.72, "HSE06": 4.96}, {"member": "n = 8 (Al40Y8N48)", "r²SCAN+rVV10": 3.51, "r²SCAN": 3.54, "PBEsol": 2.97, "LDA": 3.09, "HSE06": 4.26}, {"member": "n = 12 (Al36Y12N48)", "r²SCAN+rVV10": 3.04, "r²SCAN": 3.08, "PBEsol": 2.5, "LDA": 2.66, "HSE06": 3.77}], "agreement": {"margin": 0.03, "all methods": {"on_each_member's_sign": {"agree": 4, "disagree": 0}, "on_each_pair's_order": {"agree": 6, "disagree": 0}}, "r²SCAN against r²SCAN+rVV10": {"on_each_member's_sign": {"agree": 4, "disagree": 0}, "on_each_pair's_order": {"agree": 6, "disagree": 0}, "mean_difference": 0.025, "mean_absolute_difference_as_percent_of_the_mean_size": 0.6, "mean_absolute_difference_in_changes_between_members_as_percent_of_their_mean_size": 1.6}, "PBEsol against r²SCAN+rVV10": {"on_each_member's_sign": {"agree": 4, "disagree": 0}, "on_each_pair's_order": {"agree": 6, "disagree": 0}, "mean_difference": -0.63, "mean_absolute_difference_as_percent_of_the_mean_size": 16.1, "mean_absolute_difference_in_changes_between_members_as_percent_of_their_mean_size": 13.5}, "LDA against r²SCAN+rVV10": {"on_each_member's_sign": {"agree": 4, "disagree": 0}, "on_each_pair's_order": {"agree": 6, "disagree": 0}, "mean_difference": -0.43, "mean_absolute_difference_as_percent_of_the_mean_size": 11.0, "mean_absolute_difference_in_changes_between_members_as_percent_of_their_mean_size": 4.8}, "HSE06 against r²SCAN+rVV10": {"on_each_member's_sign": {"agree": 4, "disagree": 0}, "on_each_pair's_order": {"agree": 6, "disagree": 0}, "mean_difference": 0.753, "mean_absolute_difference_as_percent_of_the_mean_size": 19.3, "mean_absolute_difference_in_changes_between_members_as_percent_of_their_mean_size": 3.1}}}, {"quantity": "the barrier to uniform reversal by the layered hexagonal structure, in meV per formula unit", "methods_and_checks": ["DFT, from structures that the learned potential PET-MAD proposed. Each semilocal functional has its own relaxations, and any other method is a single point on those of r²SCAN+rVV10. A barrier is its top over the starting state, so it leaves out the larger climb from any lower structure on the way. Barriers have no measured values. The nearest checks against measurements follow, for r²SCAN+rVV10. The steepest slope of a uniform reversal's energy against its polarisation, in stress-free cells, against alloy films' coercive fields: 4.0 times as large on 9 values (mark 50%). This missed our marks. In clamped AlScN it's 6 times. Films switch by nuclei and moving walls. That slope's relative changes, against those of coercive fields: the changes are 39% off; 12 of 14 go the right way. This met our marks."], "members": [{"member": "n = 0 (Al48N48)", "r²SCAN+rVV10": 226.2, "r²SCAN": 234.8, "PBEsol": 194.5, "LDA": 194.1, "HSE06": 223.6, "RPA@r²SCAN": 243.0}, {"member": "n = 4 (Al44Y4N48)", "r²SCAN+rVV10": 254.0, "r²SCAN": 263.2, "PBEsol": 210.0, "LDA": 210.7, "HSE06": 247.4}, {"member": "n = 8 (Al40Y8N48)", "r²SCAN+rVV10": 263.2, "r²SCAN": 272.0, "PBEsol": 214.1, "LDA": 216.8, "HSE06": 253.1}, {"member": "n = 12 (Al36Y12N48)", "r²SCAN+rVV10": 202.2, "r²SCAN": 207.4, "PBEsol": 163.8, "LDA": 164.5, "HSE06": 190.8}], "agreement": {"margin": 2.0, "all methods": {"on_each_member's_sign": {"agree": 4, "disagree": 0}, "on_each_pair's_order": {"agree": 6, "disagree": 0}}, "r²SCAN against r²SCAN+rVV10": {"on_each_member's_sign": {"agree": 4, "disagree": 0}, "on_each_pair's_order": {"agree": 6, "disagree": 0}, "mean_difference": 7.95, "mean_absolute_difference_as_percent_of_the_mean_size": 3.4, "mean_absolute_difference_in_changes_between_members_as_percent_of_their_mean_size": 5.8}, "PBEsol against r²SCAN+rVV10": {"on_each_member's_sign": {"agree": 4, "disagree": 0}, "on_each_pair's_order": {"agree": 6, "disagree": 0}, "mean_difference": -40.8, "mean_absolute_difference_as_percent_of_the_mean_size": 17.3, "mean_absolute_difference_in_changes_between_members_as_percent_of_their_mean_size": 27.4}, "LDA against r²SCAN+rVV10": {"on_each_member's_sign": {"agree": 4, "disagree": 0}, "on_each_pair's_order": {"agree": 6, "disagree": 0}, "mean_difference": -39.9, "mean_absolute_difference_as_percent_of_the_mean_size": 16.9, "mean_absolute_difference_in_changes_between_members_as_percent_of_their_mean_size": 23.0}, "HSE06 against r²SCAN+rVV10": {"on_each_member's_sign": {"agree": 4, "disagree": 0}, "on_each_pair's_order": {"agree": 6, "disagree": 0}, "mean_difference": -7.67, "mean_absolute_difference_as_percent_of_the_mean_size": 3.2, "mean_absolute_difference_in_changes_between_members_as_percent_of_their_mean_size": 14.2}}}, {"quantity": "the barrier on the lowest free path found, in meV per formula unit", "methods_and_checks": ["DFT, from structures that the learned potential PET-MAD proposed. Each semilocal functional has its own relaxations, and any other method is a single point on those of r²SCAN+rVV10. A barrier is its top over the starting state, so it leaves out the larger climb from any lower structure on the way. On a free path the rows of atoms needn't reverse in step, so its barrier depends on the cell's size. The main method is r²SCAN+rVV10. The other methods have only the saddle that is highest in the main one. Barriers have no measured values. The nearest checks against measurements follow, for r²SCAN+rVV10. The steepest slope of a uniform reversal's energy against its polarisation, in stress-free cells, against alloy films' coercive fields: 4.0 times as large on 9 values (mark 50%). This missed our marks. In clamped AlScN it's 6 times. Films switch by nuclei and moving walls. That slope's relative changes, against those of coercive fields: the changes are 39% off; 12 of 14 go the right way. This met our marks."], "members": [{"member": "n = 0 (Al48N48)", "r²SCAN+rVV10": 95.0, "r²SCAN": 91.4, "PBEsol": 92.5, "LDA": 96.0, "HSE06": 92.0}, {"member": "n = 4 (Al44Y4N48)", "r²SCAN+rVV10": 82.4, "r²SCAN": 78.8, "PBEsol": 80.2, "LDA": 83.7, "HSE06": 78.6}, {"member": "n = 8 (Al40Y8N48)", "r²SCAN+rVV10": 71.6, "r²SCAN": 68.1, "PBEsol": 70.5, "LDA": 73.6, "HSE06": 67.5}, {"member": "n = 12 (Al36Y12N48)", "r²SCAN+rVV10": 61.8, "r²SCAN": 58.7, "PBEsol": 60.6, "LDA": 63.3, "HSE06": 58.3}], "agreement": {"margin": 2.0, "all methods": {"on_each_member's_sign": {"agree": 4, "disagree": 0}, "on_each_pair's_order": {"agree": 6, "disagree": 0}}, "r²SCAN against r²SCAN+rVV10": {"on_each_member's_sign": {"agree": 4, "disagree": 0}, "on_each_pair's_order": {"agree": 6, "disagree": 0}, "mean_difference": -3.45, "mean_absolute_difference_as_percent_of_the_mean_size": 4.4, "mean_absolute_difference_in_changes_between_members_as_percent_of_their_mean_size": 1.4}, "PBEsol against r²SCAN+rVV10": {"on_each_member's_sign": {"agree": 4, "disagree": 0}, "on_each_pair's_order": {"agree": 6, "disagree": 0}, "mean_difference": -1.75, "mean_absolute_difference_as_percent_of_the_mean_size": 2.3, "mean_absolute_difference_in_changes_between_members_as_percent_of_their_mean_size": 4.7}, "LDA against r²SCAN+rVV10": {"on_each_member's_sign": {"agree": 4, "disagree": 0}, "on_each_pair's_order": {"agree": 6, "disagree": 0}, "mean_difference": 1.45, "mean_absolute_difference_as_percent_of_the_mean_size": 1.9, "mean_absolute_difference_in_changes_between_members_as_percent_of_their_mean_size": 2.9}, "HSE06 against r²SCAN+rVV10": {"on_each_member's_sign": {"agree": 4, "disagree": 0}, "on_each_pair's_order": {"agree": 6, "disagree": 0}, "mean_difference": -3.6, "mean_absolute_difference_as_percent_of_the_mean_size": 4.6, "mean_absolute_difference_in_changes_between_members_as_percent_of_their_mean_size": 3.3}}}, {"quantity": "the polarisation that reverses by the layered hexagonal structure, in μC/cm²", "methods_and_checks": ["DFT, from structures that the learned potential PET-MAD proposed. Each semilocal functional has its own relaxations, and any other method is a single point on those of r²SCAN+rVV10. The nearest checks against measurements follow, for r²SCAN+rVV10. The polarisation, against the remanent one of AlScN, AlBN, AlYN, AlGdN, GaScN and ZnMgO films: 7% off on 15 values (mark 10%); the changes are 37% off; 6 of 6 go the right way. This met our marks."], "members": [{"member": "n = 0 (Al48N48)", "r²SCAN+rVV10": 135.0, "r²SCAN": 134.7, "PBEsol": 133.8, "LDA": 136.0}, {"member": "n = 4 (Al44Y4N48)", "r²SCAN+rVV10": 127.5, "r²SCAN": 127.3, "PBEsol": 126.3, "LDA": 128.2}, {"member": "n = 8 (Al40Y8N48)", "r²SCAN+rVV10": 121.6, "r²SCAN": 121.4, "PBEsol": 120.3, "LDA": 122.1}, {"member": "n = 12 (Al36Y12N48)", "r²SCAN+rVV10": 116.9, "r²SCAN": 116.7, "PBEsol": 115.5, "LDA": 117.2}], "agreement": {"margin": 0.3, "all methods": {"on_each_member's_sign": {"agree": 4, "disagree": 0}, "on_each_pair's_order": {"agree": 6, "disagree": 0}}, "r²SCAN against r²SCAN+rVV10": {"on_each_member's_sign": {"agree": 4, "disagree": 0}, "on_each_pair's_order": {"agree": 6, "disagree": 0}, "mean_difference": -0.225, "mean_absolute_difference_as_percent_of_the_mean_size": 0.2, "mean_absolute_difference_in_changes_between_members_as_percent_of_their_mean_size": 0.5}, "PBEsol against r²SCAN+rVV10": {"on_each_member's_sign": {"agree": 4, "disagree": 0}, "on_each_pair's_order": {"agree": 6, "disagree": 0}, "mean_difference": -1.27, "mean_absolute_difference_as_percent_of_the_mean_size": 1.0, "mean_absolute_difference_in_changes_between_members_as_percent_of_their_mean_size": 1.2}, "LDA against r²SCAN+rVV10": {"on_each_member's_sign": {"agree": 4, "disagree": 0}, "on_each_pair's_order": {"agree": 6, "disagree": 0}, "mean_difference": 0.625, "mean_absolute_difference_as_percent_of_the_mean_size": 0.5, "mean_absolute_difference_in_changes_between_members_as_percent_of_their_mean_size": 3.8}}}]}